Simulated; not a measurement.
{"material": "amorphous Al₅₀Si₅₀ oxynitride with 7% N", "nominal_atomic_percent": {"Al": 18.58, "N": 4.4, "O": 58.44, "Si": 18.58}, "how_its_cells_were_made": "The learned potential PET-MAD-S 1.6 cooled 6 melts of about 99 atoms (starting temperature 3800 to 4200 K) at 84 to 92 K/ps, with its pressure corrected to DFT's, to 45% of their starting temperature, and then to 300 K in a few ps. VASP, in r²SCAN+rVV10 without spin, then relaxed each glass's atoms and volume at 0 K. Springs kept the hot anions from pairing. So fast a quench leaves more disorder than a real glass has, and the composition may really crystallise or unmix.", "cells": 6, "density": {"method": "The volume that VASP's r²SCAN+rVV10 gave after the learned potential's quench.", "known_error": "It was 4% from the measured density (root mean square) in 45 oxide glasses and dense films.", "g_per_cm3": 2.74}, "thermal_conductivity": {"method": "Calculated by the harmonic theory of Allen and Feldman, in r²SCAN+rVV10 without spin, by our plane-wave PAW DFT code. That relaxed each cell's atoms again at its volume, to 0.003 eV/Å, and found its force constants by perturbation theory, at 500 eV and Γ. They were interpolated to 4×4×4 wavevectors, with the long-ranged forces of the Born charges. A mode's diffusivity sums its couplings to the others by the heat flux, and we gave that sum's delta function a Gaussian's standard deviation of 1.5 to 1.6 meV, which is four spacings of the lower half of the modes. The modes have Bose–Einstein statistics, and the structure is frozen at every temperature. Anharmonicity, the long free paths of sound waves, any electrons' heat and a film's interfaces are left out.", "known_error": "It usually reads low, and it failed its check on films. For about 55 bulk oxide glasses at room temperature, it gave a median 0.8 of the measured value, and 0.65 to 1.1 for eight in ten. About a quarter of those were measured as diffusivities, which we multiplied by our own heat capacities. For 19 oxide and nitride films the median was 0.8 too, but that range was 0.5 to 1.6, and it predicted the changes between one laboratory's films no better than assuming none. In–Zn and In–Ga–Zn oxides read 0.45 to 0.75, and no oxide of Hf or Zr could be checked. Other temperatures are nearly unchecked, and the cold values can be much lower still, as Si₃N₄'s was at 100 K.", "numerical_tests": "In tests on three to fourteen oxide cells each, other k-points, a higher cutoff or HSE06 moved the value at 300 K by under 2%. Twice the atoms moved Al₂O₃'s by 2%, and SiO₂'s by −1 ± 8%. VASP's force constants, with our own sum, agreed within 3% in two cells.", "cautions": ["Some of these results are doubtful; see the notes after them."], "at_300_k_w_per_m_k": 1.11, "its_standard_error_over_the_cells": 0.02, "by_cell_at_300_k_w_per_m_k": {"1": 1.07, "2": 1.19, "3": 1.1, "4": 1.06, "5": 1.12, "6": 1.13}, "thermal_diffusivity_at_300_k_mm2_per_s": 0.538, "by_temperature_w_per_m_k": {"100 K": 0.484, "150 K": 0.719, "200 K": 0.891, "250 K": 1.02, "300 K": 1.11, "400 K": 1.24, "500 K": 1.31, "600 K": 1.36}, "notes_on_the_results": {"cautions": ["In cell 2, some interpolated modes away from Γ are imaginary, and are left out.", "In cell 2, halving or doubling the Gaussian changes the value at 100 K by 12%.", "Cell 2: It had an imaginary mode of 10.7 cm⁻¹ at Γ, and was pushed along that and relaxed again."]}}, "minimum_thermal_conductivity": {"method": "Cahill and Pohl's formula, for comparison, with the speeds of sound from Voigt's averages of VASP's r²SCAN+rVV10 elastic constants. For those a learned potential proposed how the ions follow a strain.", "known_error": "For about 75 oxides and nitrides, the value at 300 K was a median 1.0 times the measured one, and 0.7 to 1.6 for eight in ten. Such cells' Young's moduli average about a fifth under the measured ones, so the speeds are probably a tenth low.", "longitudinal_and_transverse_speeds_km_per_s": [7.13, 4.06], "at_300_k_w_per_m_k": 1.3, "at_high_temperature_w_per_m_k": 1.6}, "thermodynamics": {"method": "Our harmonic sums over the same r²SCAN+rVV10 modes of our DFT code, at constant volume.", "known_error": "They weren't checked against measurements. They leave out anharmonicity, expansion, the glass transition and the configurational entropy.", "heat_capacity_j_per_g_k": {"100 K": 0.24, "150 K": 0.402, "200 K": 0.543, "250 K": 0.66, "300 K": 0.756, "400 K": 0.897, "500 K": 0.99, "600 K": 1.05}, "vibrational_entropy_at_300_k_j_per_k_and_mole_of_atoms": 13.4, "zero_point_energy_mev_per_atom": 98.8}, "vibrations": {"method": "Our sums over the same harmonic r²SCAN+rVV10 modes and Allen–Feldman diffusivities of our DFT code, with the cells pooled. A participation ratio is 1 where all atoms share a mode's energy equally.", "known_error": "They weren't checked against measurements. In four cells of various glasses, VASP's wavenumbers agreed within about 5 cm⁻¹ (root mean square). So small a cell describes the lowest band poorly, and overstates a localised mode's participation ratio.", "columns": ["per cent of the modes", "their mean diffusivity in mm²/s", "per cent of the conductivity at 300 K", "their mean participation ratio at Γ", "per cent of the infrared intensity at Γ, by the Born charges of every cell"], "by_wavenumber_per_cm": {"0 to 100": [3.5, 1.142, 12.1, 0.4, 0.3], "100 to 200": [11.4, 0.747, 24.6, 0.49, 1.1], "200 to 300": [13.4, 0.622, 22.4, 0.47, 2.8], "300 to 400": [14.0, 0.507, 17.1, 0.48, 6.5], "400 to 500": [11.1, 0.404, 9.5, 0.46, 9.3], "500 to 600": [9.0, 0.358, 5.7, 0.39, 7.9], "600 to 700": [7.7, 0.35, 3.9, 0.33, 9.7], "700 to 800": [7.9, 0.254, 2.3, 0.3, 10.4], "800 to 900": [5.6, 0.178, 0.9, 0.17, 12.2], "900 to 1000": [5.0, 0.157, 0.5, 0.11, 12.9], "1000 to 1100": [6.3, 0.176, 0.6, 0.14, 14.8], "1100 to 1200": [4.4, 0.244, 0.4, 0.12, 10.7], "1200 to 1300": [0.8, 0.195, 0.0, 0.05, 1.2]}}, "dielectric_response": {"method": "Perturbation theory in r²SCAN+rVV10 by our DFT code, on a shifted 2×2×2 mesh, with the ions' part from the harmonic modes at Γ. One soft mode can dominate that part in a cell, so these are medians over every cell.", "known_error": "These weren't themselves checked against measurements. In 356 oxide cells both constants were a median 2% above those of a method in VASP, whose static constant erred by about 25% against measured oxides. That one was 1.6 to 1.8 times too high for five of nine films with much La or Zr, and only 0.4 to 0.6 of the four highest measured constants, those of Nb₂O₅, SrTa₂O₆, LaLuO₃ and a bismuth borate.", "electronic_dielectric_constant": 2.59, "static_dielectric_constant": 6.54, "mean_born_charges_e": {"Al": 2.75, "N": -2.04, "O": -1.74, "Si": 3.19}}, "run_times": ["r²SCAN+rVV10 relaxation, perturbation theory with a field and Allen–Feldman sums in our DFT code, 6 runs (97 to 102 atoms): 237 to 734 s each on 16 vCPUs (AMD EPYC)."]}